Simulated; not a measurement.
{"step": "NiCp(NO)* → Ni(Cp)* + NO*", "covered_by": "Al*, 12 in the cell, or 12.8 a nm²", "abbreviations": {"Cp": "cyclopentadienyl, C5H5"}, "face": "NiAl(110)", "about": "Part of a network of reactions for the thermal atomic layer deposition of NiAl on itself. The slab was cut from the crystal at rev-vdW-DF2's lattice (a = 2.881 Å), and is 6.2 Å thick, with its lowest 50% of atoms held and Al and Ni outermost. In rev-vdW-DF2 it had the lowest surface energy of 8 endings of 5 low-index faces that aren't polar, each in its smallest cell, at chemical potentials midway between those of the film's equilibria with its two neighbouring solids. In rev-vdW-DF2's tests of this slab with Cl, CO and an adatom, a finer k-mesh than the energies' moved an energy of adsorption by up to 0.02 eV (1.2%), a wider cell (where the site was the same) by 0.01 eV (1.1%), and more held layers by 0.04 eV (2.9%), where the percentages are of those energies' mean size.", "method": "Plane-wave PAW DFT in our DFT code. rev-vdW-DF2 made the structures and vibrations, from starts that learned potentials proposed, and r²SCAN+rVV10, optB88-vdW and RPBE are single points on those structures. optB88-vdW is close kin to rev-vdW-DF2, so their agreement shows little. RPBE has no dispersion, so it binds large fragments too weakly, to the slab and to each other. A star marks what is adsorbed. Energies are electronic, with no zero-point energy unless they say so. PET-MAD ran with D3 dispersion. The slab is Al32Ni32, with its lowest 32 atoms held, in a cell of 0.94 nm² by 25 Å, with a dipole correction. Its k-mesh is 2×2 shifted for structures and 3×3 for energies, which are extrapolated from a Gaussian smearing of 0.2 eV. Each energy had a search for lower electronic states. rev-vdW-DF2's also tested for a magnet, and the other methods have spin only where it found one. In a bond or a structure the slab's atoms are marked (s) and the layer's (l), and z is from the slab's highest atom under the layer alone. Atoms count as bonded within 1.22 times the sum of their covalent radii plus 0.1 Å, and hollows of different stacking aren't told apart. Wavenumbers are with the slab held still, so by the reduced mass the stretch of a bond to one of its atoms is too low, by up to about half where that atom is much the lighter. The layer is held still too, so the stretch of a heavy atom's bond to one of its light atoms can be several times too low. The layer serves as the surface. Its atoms stay near their places in the lowest arrangement found in which all touch the slab, and none of the slab's moves by over about 1.8 Å. Each energy is taken against that layer alone. Whatever the equation names is added to the whole layer. Whether such a layer would form, or last at a process's temperature, isn't tested here. Each reactant and product is at its lowest found, in a cell of its own with the whole layer.", "the_layer_alone_in_rev-vdW-DF2": {"copies_by_their_bonds": {"Al to 2 Al and 2 Ni": 8, "Al to 2 Al": 4}, "contacts_of_bonding_length_between_copies": {"Al–Al": 24}}, "search": "The learned potential PET-MAD began 36 scans and 80 guesses with the bonds half made, and refined the lowest. DFT tried 1 of its lowest paths, and a lower one may exist. Moves between sites are taken to be faster than the step.", "known_errors": ["Against 15 barriers of small molecules on Ru, Rh, Ir and NiAl, derived from measurements (three are those of functionals that match molecular beams, one of them RPBE), the mean absolute error was 0.41 eV (46% of the mean size) in rev-vdW-DF2, 0.50 (55%) in r²SCAN+rVV10, 0.35 (39%) in optB88-vdW and 0.16 (18%) in RPBE. On average rev-vdW-DF2 put the 7 from the gas 0.56 eV (77%) too low, the 5 splittings on the surface 0.29 eV (31%) too low and the 3 recombinations 0.28 eV (22%) too high. In rev-vdW-DF2, 29 differences between them of over 0.2 eV (0.87 on average) were 58% off, and 86% had the right sign. So rev-vdW-DF2 missed our pass mark (0.2 eV and 25%, with differences under 50% off and 85% right in sign). RPBE met it. Trends between faces are barely tested. No measured case had a halogen, a precursor or a large ligand, or was on Mo or a silicide.", "In all 26 whole reactions that were checked against tabulated enthalpies (of metal halides, carbonyls and RuO₄), all four methods put the way from the gaseous precursor to the film too far uphill, by a mean 1.6 to 1.9 eV a molecule (47% to 57% of the mean size). Their spread doesn't show this error, and how it's shared among the steps is unknown.", "That check is of clean faces. Among spectators only two values were checked, water's binding among O on Ru and CO's barrier to burning among O on Rh (with 0.44 of a layer, against the measured 0.5), and the mean absolute error was 0.18 eV (20% of the mean size) in rev-vdW-DF2, 0.33 (37%) in r²SCAN+rVV10, 0.18 (21%) in optB88-vdW and 0.27 (30%) in RPBE. These are too few for a pass.", "A lower arrangement may exist. A fragment that is no step's reactant has seldom had such a start.", "Of 161 random states and tops on covered faces, a search twice as long from another seed found one lower by over 0.1 eV for 29 (18%), by 1.12 eV at most, and only a higher one for 25. It found one for 1 of the 2 that had none.", "In 14 random cases with no spin in the narrower cells, VASP's r²SCAN+rVV10 gave the saddles' heights over their two ends within 0.008 eV of this program's on average (1.0% of their mean size), and 0.04 eV at worst."], "outcome": "The top is a saddle that was converged on DFT's forces, with a negative curvature along its mode. DFT relaxations from its two sides gave the structures before and after it. Those could stop at 0.05 eV/Å, so either may be a shelf and no true minimum.", "top_above_the_reactants_eV": {"covered": {"rev-vdW-DF2": 0.75, "r²SCAN+rVV10": 0.8, "optB88-vdW": 0.73, "RPBE": 0.76, "range": "0.07 eV, 9% of their mean size (0.07 eV without RPBE)"}, "clean": {"rev-vdW-DF2": 0.6, "r²SCAN+rVV10": 0.63, "optB88-vdW": 0.61, "RPBE": 0.66}}, "top_above_the_free_molecule_eV": {"covered": {"rev-vdW-DF2": -2.55, "r²SCAN+rVV10": -2.65, "optB88-vdW": -2.84, "RPBE": -1.01, "range": "1.83 eV, 81% of their mean size (0.29 eV without RPBE)", "signs": "agree"}, "clean": {"rev-vdW-DF2": -1.51, "r²SCAN+rVV10": -1.87, "optB88-vdW": -1.62, "RPBE": 0.08}}, "rise_of_the_top_from_the_clean_face_eV": {"rev-vdW-DF2": -1.04, "r²SCAN+rVV10": -0.78, "optB88-vdW": -1.22, "RPBE": -1.09, "range": "0.44 eV, 43% of their mean size (0.44 eV without RPBE)", "signs": "agree"}, "rates": {"about": "By transition-state theory, at kT/h over the highest in free energy of the top and the two sides, with no tunnelling, diffusion or count of equivalent paths. Where two fragments meet, a constant is per site, and is to be multiplied by both coverages. The adsorbate's atoms vibrate harmonically on a rigid slab, with imaginary modes and those under 50 cm⁻¹ raised to that, which understates the entropy of what is loosely bound. They leave out the layer's own vibrations and the entropy of its arrangements. The products apart have no energy here, so no rise to them is counted.", "°C": [200, 300, 400], "forward": {"rev-vdW-DF2_zero_point_change_to_the_top_eV": -0.01, "rev-vdW-DF2_prefactor_over_the_top_at_300_°C_per_s": "1.7e+12", "log10_rate_constant_per_s": {"rev-vdW-DF2": [4.3, 5.7, 6.7], "r²SCAN+rVV10": [3.8, 5.3, 6.3], "optB88-vdW": [4.5, 5.9, 6.8], "RPBE": [4.2, 5.6, 6.6], "range": [0.7, 0.6, 0.5], "range_without_RPBE": [0.7, 0.6, 0.5]}}, "from_the_gas": {"about": "Of an ideal gas that is trapped at every collision, and then either leaves or takes this step, on 15 sites a nm².", "collisions_per_site_and_s_at_10_Pa": [6500.0, 5900.0, 5500.0], "log10_chance_per_collision": {"rev-vdW-DF2": [0.0, 0.0, 0.0], "r²SCAN+rVV10": [0.0, 0.0, 0.0], "optB88-vdW": [0.0, 0.0, 0.0], "RPBE": [0.0, 0.0, 0.0], "range": [0.0, 0.0, 0.0], "range_without_RPBE": [0.0, 0.0, 0.0]}}}, "in_rev-vdW-DF2": {"apart": {"NiCp(NO)*": "Ni to 6 Al; C to 1 Al; N to 3 Al; O to 1 Al", "Ni(Cp)*": "Ni to 4 Al"}, "along_the_path": {"before": {"eV_against_the_top_on_the_structures_mesh": -0.71, "parting_Ni1–N12_Å": 2.04, "bonded": "Ni to 6 Al; C to 1 Al; N to 3 Al; O to 1 Al"}, "top": {"eV_against_the_top_on_the_structures_mesh": 0.0, "parting_Ni1–N12_Å": 2.8, "bonded": "Ni to 3 Al; C to 1 Al; N to 3 Al; O to 1 Al"}, "after": {"eV_against_the_top_on_the_structures_mesh": -0.17, "parting_Ni1–N12_Å": 3.24, "bonded": "Ni to 3 Al; N to 3 Al; O to 1 Al"}}, "at_the_top": {"bonds_to_the_slab_Å": {"Ni1–Al(l)": [2.32, 2.45, 2.45], "C4–Al(l)": [2.29], "N12–Al(l)": [1.91, 1.91, 1.96], "O13–Al(l)": [1.77]}, "own_bonds_Å": {"Ni1–C2": 2.27, "C2–C4": 1.45, "Ni1–C6": 2.28, "C4–C6": 1.45, "Ni1–C8": 2.12, "C6–C8": 1.42, "Ni1–C10": 2.12, "C2–C10": 1.42, "C8–C10": 1.43, "N12–O13": 1.53}, "bader_charge_e": "not given, as its basins were doubtful", "work_function_eV": {"the_layer_alone": 4.4, "with_it": 4.13}, "wavenumbers_cm-1": "63i 62 86 94 121 162 174 185 203 245 314 319 528 565 570 575 616 736 793 795 806 809 873 895 963 975 1029 1034 1087 1223 1285 1326 1390 1395 3060 3120 3123 3148 3158", "structure_Å": "Ni1 0.00 0.00 3.49; C2 -1.38 0.04 5.30; H3 -2.41 0.38 5.30; C4 -0.95 -1.34 5.29; H5 -1.54 -2.17 5.70; C6 0.50 -1.29 5.30; H7 1.15 -2.16 5.30; C8 0.92 0.06 5.39; H9 1.95 0.41 5.45; C10 -0.24 0.89 5.39; H11 -0.24 1.97 5.45; N12 1.59 2.24 2.93; O13 1.91 2.70 4.35; Al(l) -1.32 -1.87 3.10; Al(l) 1.29 -1.46 2.00; Al(l) -1.81 0.73 2.00; Al(l) 2.71 3.82 3.24; Al(l) 2.72 0.94 2.10; Al(l) -0.01 2.88 2.10"}}, "notes": ["NiCp(NO)* is bound differently on the clean face (Ni to 1 Al and 2 Ni; N to 2 Al and 1 Ni; O to 1 Al), so the two faces' values are of unlike states."], "doubts": ["Some of these results are doubtful; see the notes after them."], "notes_on_the_results": {"doubts": ["NiCp(NO)* moves an atom of the slab or the layer by 0.89 Å, so it doesn't simply lie on the face as that was cut.", "The top moves an atom of the slab or the layer by 1.01 Å, so it doesn't simply lie on the face as that was cut."]}, "run_times": ["a search for a fragment's layers with the learned potential PET-MAD (84 atoms): 852 s on 16 vCPUs (AMD EPYC).", "anneals by molecular dynamics, and relaxations with a learned potential, and not DFT (76 atoms): 113 s on one shared H100.", "relaxations with a learned potential, and not DFT (76 atoms): 1 s on one shared H100.", "rev-vdW-DF2 relaxation of a slab in our DFT code, 5 runs (76 atoms): 21 to 156 s each on 16 vCPUs (AMD EPYC, Intel Xeon).", "rev-vdW-DF2 single point on a slab in our DFT code, with a search for lower electronic states, 4 runs (76 to 89 atoms): 26 to 369 s each on 16 vCPUs (AMD EPYC, Intel Xeon).", "a search for a fragment's poses with the learned potential PET-MAD (89 atoms): 1,740 s on 16 vCPUs (AMD EPYC).", "a search for a step's saddles with the learned potential PET-MAD (89 atoms): 946 s on 16 vCPUs (Intel Xeon).", "rev-vdW-DF2 search for a saddle and its ends in our DFT code, with the learned potential PET-MAD choosing the steps (89 atoms): 1,790 s on 16 vCPUs (Intel Xeon).", "r²SCAN+rVV10 single point on a slab in our DFT code, with a search for lower electronic states, 2 runs (76 to 89 atoms): 98 to 284 s each on 16 vCPUs (AMD EPYC, Intel Xeon).", "optB88-vdW single point on a slab in our DFT code, with a search for lower electronic states, 2 runs (76 to 89 atoms): 34 to 43 s each on 16 vCPUs (AMD EPYC, Intel Xeon).", "RPBE single point on a slab in our DFT code, with a search for lower electronic states, 2 runs (76 to 89 atoms): 23 to 31 s each on 16 vCPUs (AMD EPYC).", "rev-vdW-DF2 force constants of an adsorbate by finite differences in our DFT code, 3 runs (89 atoms): 286 to 365 s each on 16 vCPUs (AMD EPYC)."]}